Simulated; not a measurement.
{"formula": "Ba2OF2", "space_group": "Ibam", "property": "band gap", "method": {"name": "HSE06, without phonons or spin–orbit coupling, but for the values that name the coupling", "program": "dft"}, "notes": ["Coordinates of k are in the reciprocal axes of the conventional cell."], "values": {"band_gap_eV": 4.3, "gap_type": "indirect", "valence_top_at": "zone-boundary point k = (0, 1, 0)", "conduction_bottom_at": "Γ", "least_direct_gap_eV": 4.36, "least_direct_gap_at": "Γ", "band_gap_with_spin_orbit_eV": 4.3}, "structure": {"cell": {"a": 6.622, "b": 10.896, "c": 6.546}, "sites": [["Ba", "8j", 0.1845, 0.1362, 0], ["O", "4a", 0, 0, 0.25], ["F", "8g", 0, 0.3003, 0.25]], "relaxed_in": "r²SCAN", "starting_structure": "a calculated one from the Alexandria database"}, "ground_state": {"method": "r²SCAN", "program": "dft", "energy_above_hull_meV_per_atom": 75, "band_gap_eV": 3.35, "magnetic_order": "none"}, "notes_on_the_results": {"notes": ["Spin–orbit coupling doesn't change the gap in r²SCAN on this structure, and so is taken not to change HSE06's."], "on_the_method": {"known_error": "In our tests on crystals other than halides to which it gave 4 to 6 eV, HSE06 missed 14 measured band gaps by 0.4 eV on average, nearly always too narrow, and 28 edges of absorption by as much, either way."}}, "run_times": {"this_property": ["HSE06 single point with band energies (10 atoms, 3×3×3 k-mesh, bands at 5 k-points): 15 s on 16 vCPUs (AMD EPYC).", "r²SCAN+SOC single point with band energies (10 atoms, 48 k-points, with a search for the band edges over many further k-points): 12 s on 16 vCPUs (AMD EPYC).", "Together these used 7.2 vCPU-minutes.", "Of these, the runs added for a study of the band edges with spin–orbit coupling (methods run: r²SCAN+SOC) used 3.2 vCPU-minutes.", "A calculation may also rest on runs that weren't added for it."]}}